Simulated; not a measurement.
{"compound": "Zr(hmds)2Cl2", "formula": "C12H36Cl2N2Si4Zr", "g_per_mol": 482.9, "ligands_with_charges_guessed_from_their_bond_lengths": {"hmds": "C[Si](C)(C)[N-][Si](C)(C)C, bound by 1 N in the start", "Cl": "[Cl-], bound by 1 Cl in the start"}, "crystal": "This packing is hypothetical. The start is the measured structure of Ti(hmds)2Cl2 (at 173 K, Yu et al., 2009, doi:10.1021/om900070k; COD 4069189), with its Ti replaced by Zr. A real crystal of the compound, if there is one, may pack or join in another way, which would probably make it less volatile. As it's used here, it's in P2_12_12_1 and is made of molecules, with 4 C12H36Cl2N2Si4Zr in a primitive cell.", "method": "Plane-wave PAW DFT in VASP 6.6.1, at 520 eV, without spin–orbit coupling. rev-vdW-DF2 relaxed the crystal, with its cell and in its starting symmetry unless a mode at Γ proved clearly unstable, and the free molecule. r²SCAN-D4, r²SCAN+rVV10 and, in all but the dearest crystals, PBE0-D4 are single points on those structures. The compound is taken to stay this crystal and to evaporate whole: melting, other crystal forms, the loss of a ligand and decomposition weren't calculated, so a value doesn't show that it can be sublimed. Each molecule is in a cube that keeps it over 9 Å from its images, with a dipole correction. The crystal's k-mesh is 2×2×1 for its energies, in a primitive cell of 12.6×13.3×14.7 Å, and repeats over at least 10.5 Å for its relaxation. PBE0's exact exchange is cut off at 7 Å in both phases. No larger or smaller molecule was tried in the vapour. Its vibrations weren't calculated, so it has no vapour pressure, and the crystal's stability is untested.", "known_errors": ["In a check against measurements, rev-vdW-DF2 met our marks for enthalpies and temperatures, but missed our mark for changes between like compounds. They're mostly halides, carbonyls, cyclopentadienyls and β-diketonates, with no amide or alkoxide. Some vibrations, single points and gases' shapes were redone after its first scores.", "On 69 measured crystals the enthalpy's mean error was 13% in rev-vdW-DF2, 13% in r²SCAN-D4, 19% in r²SCAN+rVV10 and 11% in PBE0-D4, with biases of +8%, +3%, +17% and +3%. Part of that is the measurements', as two of one compound differ by 13% on average, in the 39 that have several. In rev-vdW-DF2 the change between 92 like pairs was off by 14 kJ/mol (81% of its mean size), with the right sign in 40 of the 53 changes of 10 kJ/mol or more.", "On 29, the kelvins at which a measured pressure is reached were off by 8%, 12%, 8% and 12%, in that order of methods, and the pressures by a mean 1.0, 1.6, 1.0 and 1.7 powers of ten. For the 16 metal-organics, hypothetical packings included, log10 of the calculated pressure over the measured one averaged +1.2, +1.9, +0.1 and +2.4, and 9 M(acac)3's entropies of sublimation were 12 to 20% too high, which r²SCAN+rVV10's high enthalpies offset.", "Hypothetical packings were off by 24% in 25 enthalpies and 15% in 6 temperatures, in rev-vdW-DF2. The worst temperature, ZrBr4's, was off by -44%.", "A second DFT program, our DFT code, repeated 44 early crystals' static energies on the same structures. It differed by a mean 1.5% in r²SCAN+rVV10, but was always lower in rev-vdW-DF2: by 4 to 7% for compounds with carbon, and by up to 18% for halides.", "In small crystals, 680 eV (six tested) or finer grids (five) moved the static energies by 0.6% at most. Another 3 Å on the least vacuum and the mesh's least repeat (eleven) moved them by up to 0.3%, or 2% in SbI3. A larger cell for the vibrations moved six crystals' entropies by up to 1.6%, and their lowest optical modes by up to 7%, but in 39 whose first cell had forces of over 0.04 eV/Å it moved the entropy by up to 6%, and in 17 of those a low mode by 10 to 58%. ", "For a random 30 early molecules of over 35 atoms, a longer search of the gas's shapes, from another seed, gained at most 0.6 kJ/mol (0.3% of the static energy). "], "spin": {"net_unpaired_electrons": "0", "about": "No other spin of the crystal's own molecule was calculated."}, "sublimation": [{"change": "Zr(hmds)2Cl2, crystal → Zr(hmds)2Cl2, gas", "static_energy_kJ_per_mol": {"rev-vdW-DF2": 119.9, "r²SCAN-D4": 103.8, "r²SCAN+rVV10": 117.0, "PBE0-D4": 106.9, "range": "16.1 kJ/mol, 14% of their mean size"}, "enthalpy_at_298_K_kJ_per_mol_guessed_as_2RT_less": {"rev-vdW-DF2": 114.9, "r²SCAN-D4": 98.9, "r²SCAN+rVV10": 112.1, "PBE0-D4": 102.0, "range": "16.0 kJ/mol, 15% of their mean size"}}], "parts_of_the_first_static_energy_kJ_per_mol": {"parting_the_rigid_molecules_in_rev-vdW-DF2": 125.9, "their_relaxing_in_the_gas_in_rev-vdW-DF2": -6.0, "the_D4_term_of_r²SCAN-D4": 78.0, "the_D4_term_of_PBE0-D4": 124.0}, "in_rev-vdW-DF2": {"mean_bonds_Å": {"relaxed_crystal": {"Zr–Cl": 2.391, "Zr–N": 2.038}, "gas": {"Zr–Cl": 2.379, "Zr–N": 2.047}}, "crystal": {"density_g_per_cm3": 1.307, "short_contacts_between_molecules_Å": {"Cl···H": 2.84, "C···H": 2.8, "H···H": 2.25}, "space_group": "P2_12_12_1", "hall_symbol": "P 2ac 2ab", "cell_Å_and_degrees": [12.572, 13.259, 14.717, 90.0, 90.0, 90.0], "fractional_sites": "Zr 0.2817 0.2998 0.1919; Cl 0.4179 0.1982 0.1253; Cl 0.2647 0.4579 0.1148; Si 0.3181 0.2219 0.4055; Si 0.4151 0.4242 0.3434; Si 0.0285 0.2918 0.2168; Si 0.1239 0.1369 0.0832; N 0.3332 0.3168 0.3224; N 0.1399 0.2300 0.1690; C 0.2549 0.2725 0.5121; C 0.4513 0.1635 0.4329; C 0.2315 0.1167 0.3614; C 0.3288 0.5389 0.3552; C 0.5000 0.4125 0.4483; C 0.5118 0.4392 0.2462; C 0.0759 0.3770 0.3109; C 0.9630 0.3769 0.1314; C 0.9293 0.2022 0.2686; C 0.1909 0.0167 0.1206; C 0.9799 0.1086 0.0599; C 0.1830 0.1831 0.9734; H 0.3011 0.3342 0.5430; H 0.2481 0.2118 0.5632; H 0.1743 0.3019 0.4997; H 0.5051 0.1655 0.3738; H 0.4408 0.0838 0.4520; H 0.4911 0.2017 0.4899; H 0.1499 0.1403 0.3448; H 0.2261 0.0592 0.4155; H 0.2655 0.0793 0.3011; H 0.2823 0.5534 0.2931; H 0.3787 0.6058 0.3677; H 0.2732 0.5312 0.4129; H 0.4548 0.3986 0.5112; H 0.5413 0.4854 0.4568; H 0.5611 0.3536 0.4413; H 0.5658 0.3737 0.2422; H 0.5602 0.5072 0.2591; H 0.4744 0.4495 0.1791; H 0.1115 0.3371 0.3688; H 0.0043 0.4161 0.3362; H 0.1317 0.4366 0.2892; H 0.8886 0.4085 0.1593; H 0.9433 0.3388 0.0672; H 0.0165 0.4403 0.1151; H 0.8709 0.1746 0.2186; H 0.8846 0.2424 0.3219; H 0.9674 0.1361 0.3004; H 0.2778 0.0256 0.1260; H 0.1752 0.9560 0.0711; H 0.1607 0.9917 0.1872; H 0.9391 0.0720 0.1170; H 0.9759 0.0562 0.0017; H 0.9344 0.1761 0.0404; H 0.1408 0.2512 0.9501; H 0.1739 0.1251 0.9201; H 0.2682 0.2011 0.9786"}, "gas": {"Zr(hmds)2Cl2": {"search": "The learned potential OrbMol-v2 relaxed 40 shaken starts, with any groups turned, and no other isomer tried. DFT relaxed the shape that it has in the crystal's start, and the potential's lowest. The second ended lower, by 1.3 kJ/mol.", "ligand_atoms_at_bonding_distance": "Zr has 2 Cl and 2 N", "dipole_D": 3.06, "structure_Å": "Zr 0.539 0.225 -0.491; Cl 0.824 -0.593 -2.706; Cl 2.212 1.859 -0.059; Si -0.475 -2.634 0.732; Si 2.407 -1.720 1.414; Si -1.762 1.701 1.304; Si -2.005 1.888 -1.780; N 0.805 -1.417 0.703; N -1.230 1.240 -0.316; C -1.165 -2.848 2.471; C 0.102 -4.292 0.051; C -1.890 -2.105 -0.394; C 3.715 -1.541 0.073; C 2.741 -0.524 2.824; C 2.597 -3.455 2.125; C -1.833 3.570 1.525; C -3.431 0.932 1.714; C -0.515 1.102 2.584; C -3.375 3.131 -1.418; C -0.714 2.793 -2.806; C -2.790 0.503 -2.779; H -0.382 -3.082 3.208; H -1.897 -3.673 2.489; H -1.683 -1.938 2.813; H 0.744 -4.153 -0.834; H -0.781 -4.870 -0.268; H 0.650 -4.901 0.782; H -2.667 -2.887 -0.321; H -1.588 -2.057 -1.453; H -2.358 -1.148 -0.128; H 3.520 -2.239 -0.757; H 4.708 -1.783 0.489; H 3.775 -0.525 -0.344; H 2.720 0.526 2.499; H 3.740 -0.725 3.246; H 2.004 -0.646 3.635; H 2.670 -4.226 1.345; H 1.799 -3.742 2.826; H 3.545 -3.466 2.690; H -0.972 4.058 1.042; H -1.782 3.801 2.602; H -2.753 4.024 1.132; H -4.199 1.172 0.964; H -3.789 1.302 2.689; H -3.362 -0.166 1.781; H 0.467 1.590 2.473; H -0.358 0.015 2.602; H -0.906 1.397 3.574; H -4.130 2.770 -0.703; H -3.894 3.321 -2.372; H -2.986 4.094 -1.057; H -0.249 3.603 -2.221; H -1.195 3.248 -3.689; H 0.088 2.135 -3.175; H -2.058 -0.250 -3.103; H -3.259 0.925 -3.684; H -3.577 -0.009 -2.203"}}}, "doubts": ["Zr is larger than Ti, and has few and small ligands here, so the real compound may well form bridges, and be far less volatile."], "run_times": ["r²SCAN single point on a molecule, to choose its spin, in VASP (57 atoms): 91 s on 16 vCPUs (AMD EPYC).", "rev-vdW-DF2 relaxation of a crystal and its cell in VASP (228 atoms): 1,254 s on 32 vCPUs (AMD EPYC).", "single points on a crystal, up to r²SCAN+rVV10, in VASP (228 atoms): 708 s on 32 vCPUs (Intel Xeon).", "single points on a crystal, up to PBE0, in VASP (228 atoms): 2,666 s on 32 vCPUs (AMD EPYC).", "rev-vdW-DF2 single point on a molecule in its crystal's shape, in VASP (57 atoms): 176 s on 16 vCPUs (AMD EPYC).", "a search of a molecule's shapes, with the learned potential OrbMol-v2 (57 atoms): 130 s on 8 vCPUs (Intel Xeon).", "rev-vdW-DF2 relaxation of a molecule in VASP, 2 runs (57 atoms): 769 to 1,820 s each on 16 vCPUs (AMD EPYC).", "single points on a molecule, up to r²SCAN+rVV10, in VASP (57 atoms): 844 s on 16 vCPUs (AMD EPYC).", "single points on a molecule, up to PBE0, in VASP (57 atoms): 1,139 s on 16 vCPUs (AMD EPYC)."]}